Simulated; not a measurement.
{"step": "Ru(C2H5)Cp(CO)2* → Ru(cyclo[CCHCHCHCH])(C2H5)(CO)2* + H*", "covered_by": "H*, 20 in the cell, or 11.8 a nm²", "abbreviations": {"Cp": "cyclopentadienyl, C5H5"}, "face": "Ru(10-15)", "about": "Part of a network of reactions for the thermal atomic layer deposition of Ru on itself. The slab was cut from the crystal at rev-vdW-DF2's lattice (a = 2.711, c = 4.276 Å), and is 7.2 Å thick, with its lowest 50% of atoms held. It has narrow (0001) terraces, between steps of both close-packed sorts. In rev-vdW-DF2's tests of this slab with Cl, CO and an adatom, a finer k-mesh than the energies' moved an energy of adsorption by up to 0.01 eV (0.6%), a wider cell (where the site was the same) by 0.01 eV (0.6%), and more held layers by 0.13 eV (7.0%), where the percentages are of those energies' mean size.", "method": "Plane-wave PAW DFT in our DFT code. rev-vdW-DF2 made the structures and vibrations, from starts that learned potentials proposed, and r²SCAN+rVV10, optB88-vdW and RPBE are single points on those structures. optB88-vdW is close kin to rev-vdW-DF2, so their agreement shows little. RPBE has no dispersion, so it binds large fragments too weakly, to the slab and to each other. A star marks what is adsorbed. Energies are electronic, with no zero-point energy unless they say so. PET-MAD ran with D3 dispersion. The slab is Ru100, with its lowest 50 atoms held, in a cell of 1.69 nm² by 25 Å, with a dipole correction. Its k-mesh is 2×2 shifted for structures and 2×2 shifted for energies, which are extrapolated from a Gaussian smearing of 0.2 eV. Each energy had a search for lower electronic states. rev-vdW-DF2's also tested for a magnet, and the other methods have spin only where it found one. In a bond or a structure the slab's atoms are marked (s) and the layer's (l), and z is from the slab's highest atom under the layer alone. Atoms count as bonded within 1.22 times the sum of their covalent radii plus 0.1 Å, and hollows of different stacking aren't told apart. Wavenumbers are with the slab held still, so by the reduced mass the stretch of a bond to one of its atoms is too low, by up to about half where that atom is much the lighter. The layer is held still too, so the stretch of a heavy atom's bond to one of its light atoms can be several times too low. The layer's copies are spectators, and whatever the equation names is added to them. Every structure has that same count, which stay whole on the slab but are arranged anew, and its energy is taken against the layer alone, as its own search arranged it, which needn't be the lowest way. What is added can squeeze the spectators into the rest of a small cell, which can cost more than on a wide face at this coverage. Only a metal atom that is added, bare or in a complex, may bond to spectators, and not if one of its ligands is their like. Any other bond to one counts as another species, and so as another step. Whether such a layer would form, or last at a process's temperature, isn't tested here. Each reactant and product is at its lowest found, in a cell of its own with the whole layer. But Ru(C2H5)Cp(CO)2* was sought by landing the free molecule, so a lower form may lie behind a barrier. A path may pass through such a form, and the values still count from the given one.", "the_layer_alone_in_rev-vdW-DF2": {"copies_by_their_bonds": {"H to 3 Ru": 10, "H to 2 Ru": 10}}, "search": "The learned potential PET-MAD began 18 scans and 40 guesses with the bonds half made, tried tops in 64 further arrangements of the spectators, and refined the lowest. DFT tried 4 of its lowest paths, and a lower one may exist. Moves between sites, of the spectators too, are taken to be faster than the step.", "known_errors": ["Against 15 barriers of small molecules on Ru, Rh, Ir and NiAl, derived from measurements (three are those of functionals that match molecular beams, one of them RPBE), the mean absolute error was 0.41 eV (46% of the mean size) in rev-vdW-DF2, 0.50 (55%) in r²SCAN+rVV10, 0.35 (39%) in optB88-vdW and 0.16 (18%) in RPBE. On average rev-vdW-DF2 put the 7 from the gas 0.56 eV (77%) too low, the 5 splittings on the surface 0.29 eV (31%) too low and the 3 recombinations 0.28 eV (22%) too high. In rev-vdW-DF2, 29 differences between them of over 0.2 eV (0.87 on average) were 58% off, and 86% had the right sign. So rev-vdW-DF2 missed our pass mark (0.2 eV and 25%, with differences under 50% off and 85% right in sign). RPBE met it. Trends between faces are barely tested. No measured case had a halogen, a precursor or a large ligand, or was on Mo or a silicide.", "In all 26 whole reactions that were checked against tabulated enthalpies (of metal halides, carbonyls and RuO₄), all four methods put the way from the gaseous precursor to the film too far uphill, by a mean 1.6 to 1.9 eV a molecule (47% to 57% of the mean size). Their spread doesn't show this error, and how it's shared among the steps is unknown.", "That check is of clean faces. Among spectators only two values were checked, water's binding among O on Ru and CO's barrier to burning among O on Rh (with 0.44 of a layer, against the measured 0.5), and the mean absolute error was 0.18 eV (20% of the mean size) in rev-vdW-DF2, 0.33 (37%) in r²SCAN+rVV10, 0.18 (21%) in optB88-vdW and 0.27 (30%) in RPBE. These are too few for a pass.", "A lower arrangement may exist. A fragment that is no step's reactant has seldom had such a start.", "Of 161 random states and tops on covered faces, a search twice as long from another seed found one lower by over 0.1 eV for 29 (18%), by 1.12 eV at most, and only a higher one for 25. It found one for 1 of the 2 that had none.", "In 14 random cases with no spin in the narrower cells, VASP's r²SCAN+rVV10 gave the saddles' heights over their two ends within 0.008 eV of this program's on average (1.0% of their mean size), and 0.04 eV at worst."], "outcome": "On the lowest proposed path DFT couldn't converge this step's saddle, so the barrier is only an estimate, which may be too high or too low. The top is no stationary point: DFT relaxed it with its reacting coordinates held where PET-MAD's path was highest, and with springs on any other bond within the adsorbate that was about to part. Its distances from the slab were held too, as a first relaxation slid away from that point or was otherwise unsound. ", "top_above_the_free_molecule_eV": {"clean": {"rev-vdW-DF2": -3.14, "r²SCAN+rVV10": -3.68, "optB88-vdW": -2.9, "RPBE": -0.31}}, "entrance": "PET-MAD pressed the molecule through the layer onto the slab and lifted it off in several ways, and DFT relaxed only the highest point of the lowest one or two, with the height of its centre held and springs that keep its bonds from stretching far, which can raise it. A point whose layer then moved by over 0.8 Å is passed over, so the easiest way in may be lower. It lay 2.0 Å from the slab, and at -0.63 eV against the free molecule in rev-vdW-DF2. So no clear barrier over the gas was seen, but the potential may hide one further in. The layer moved by up to 0.6 Å in that relaxation, so a point further in may lie higher.", "in_rev-vdW-DF2": {"apart": {"Ru(C2H5)Cp(CO)2*": "Ru to 3 Ru; C to 1 Ru (×3); O to 1 Ru", "H*": "H to 2 Ru"}, "at_the_top": {"bonds_to_the_slab_Å": {"Ru1–Ru(s)": [2.73, 2.92, 3.02], "C9–Ru(s)": [2.09], "H10–Ru(s)": [1.84, 1.89], "C19–Ru(s)": [1.98], "O20–Ru(s)": [2.33], "C21–Ru(s)": [2.01], "O22–Ru(s)": [2.1]}, "own_bonds_Å": {"Ru1–C2": 2.21, "C2–C5": 1.51, "Ru1–C9": 2.22, "Ru1–C11": 2.3, "C9–C11": 1.45, "Ru1–C13": 2.3, "C11–C13": 1.42, "Ru1–C15": 2.3, "C13–C15": 1.44, "Ru1–C17": 2.28, "C9–C17": 1.45, "C15–C17": 1.42, "Ru1–C19": 2.03, "C19–O20": 1.21, "Ru1–C21": 2.01, "C21–O22": 1.23}, "bader_charge_e": -0.69, "bader_charges_e": {"Ru1": 0.72, "C2": -0.12, "C5": 0.03, "C9": -0.24, "C11": -0.07, "C13": -0.09, "C15": -0.07, "C17": -0.09, "C19": 0.62, "O20": -1.09, "C21": 0.56, "O22": -1.13}, "work_function_eV": {"the_layer_alone": 5.53, "with_it": 4.56}, "wavenumbers_cm-1": "616i 66 80 89 101 139 149 152 173 182 190 235 247 259 269 280 299 336 365 407 420 433 443 477 505 558 574 618 689 721 800 811 818 826 872 902 934 948 979 1016 1024 1042 1088 1145 1147 1166 1226 1273 1328 1330 1379 1390 1392 1409 1424 1491 1586 2823 2931 2961 3008 3027 3125 3134 3143 3152", "to_the_nearest_spectators_Å": ["H10–H(l) 2.14", "H7–H(l) 2.16", "H18–H(l) 2.49"]}}, "notes": ["Ru(C2H5)Cp(CO)2* is bound differently on the clean face (Ru to 4 Ru; C to 1 Ru (×4); O to 1 Ru (×2); C to 3 Ru), so the two faces' values are of unlike states.", "In RPBE the reactant lies above the free molecule at this structure, so barriers and rates from that state mean little there."], "run_times": ["a search for a fragment's layers with the learned potential PET-MAD (140 atoms): 1,670 s on 16 vCPUs (AMD EPYC).", "anneals by molecular dynamics, and relaxations with a learned potential, and not DFT (120 atoms): 63 s on one shared H100.", "relaxations with a learned potential, and not DFT (120 atoms): 1 s on one shared H100.", "rev-vdW-DF2 relaxation of a slab in our DFT code, 4 runs (120 atoms): 158 to 213 s each on 16 vCPUs (AMD EPYC).", "rev-vdW-DF2 single point on a slab in our DFT code, with a search for lower electronic states, 4 runs (120 to 142 atoms): 68 to 1,116 s each on 16 vCPUs (AMD EPYC, Intel Xeon).", "a search for a fragment's poses with the learned potential PET-MAD (122 atoms): 2,779 s on 16 vCPUs (AMD EPYC).", "a search for a step's saddles with the learned potential PET-MAD, 2 runs (122 to 142 atoms): 801 to 1,561 s each on 16 vCPUs (AMD EPYC, Intel Xeon).", "a search for a fragment's poses among spectators with the learned potential PET-MAD (142 atoms): 1,395 s on 16 vCPUs (Intel Xeon).", "rev-vdW-DF2 search for a saddle and its ends in our DFT code, with the learned potential PET-MAD choosing the steps, 2 runs (142 atoms): 11,638 to 16,520 s each on 16 vCPUs (Intel Xeon).", "r²SCAN+rVV10 single point on a slab in our DFT code, with a search for lower electronic states, 2 runs (120 to 142 atoms): 395 to 580 s each on 16 vCPUs (AMD EPYC, Intel Xeon).", "optB88-vdW single point on a slab in our DFT code, with a search for lower electronic states, 2 runs (120 to 142 atoms): 85 to 152 s each on 16 vCPUs (AMD EPYC, Intel Xeon).", "RPBE single point on a slab in our DFT code, with a search for lower electronic states, 2 runs (120 to 142 atoms): 63 to 86 s each on 16 vCPUs (AMD EPYC, Intel Xeon).", "rev-vdW-DF2 relaxation of a held top in our DFT code, with the learned potential PET-MAD choosing the steps, 2 runs (142 atoms): 139 to 383 s each on 16 vCPUs (AMD EPYC, Intel Xeon).", "rev-vdW-DF2 force constants of an adsorbate by finite differences in our DFT code, 4 runs (142 atoms): 1,990 to 2,557 s each on 16 vCPUs (Intel Xeon)."]}